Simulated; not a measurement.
{"formula": "Zr3Zn3O", "space_group": "Fd-3m", "property": "plasma frequency and Fermi velocity", "method": {"name": "r²SCAN", "program": "The DFT code and BoltzTraP2 26.3.1", "known_error": "In our tests on 28 metals, its plasma frequencies missed the measured ones by 13% in the median and were mostly too high, most of all in the magnets Fe and FeSn, at 1.7 and 2.6 times the measured."}, "notes": ["BoltzTraP2 interpolated the bands from 120 irreducible k-points. The sums over the Fermi surface are at 300 K, without spin–orbit coupling. The plasma frequency is Drude's, unscreened. All electrons are taken to have one mean free path λ, which isn't calculated. Correlations that make electrons heavier are left out.", "These are the figures of the magnetic order that is given, and can change much with that order."], "caution": "The crystal's structure or ground state is in some doubt; see the notes after the results.", "structure": {"origin_choice": 2, "cell": {"a": 12.08}, "sites": [["Zr", "48f", 0.4379, 0.125, 0.125], ["Zn", "16c", 0, 0, 0], ["Zn", "32e", 0.206, 0.206, 0.206], ["O", "16d", 0.5, 0.5, 0.5]], "relaxed_in": "r²SCAN", "starting_structure": "a calculated one from the Alexandria database"}, "values": {"plasma_frequency_eV": 1.59, "rms_fermi_velocity_1e5_m_per_s": 1.58, "resistivity_times_mean_free_path_1e-16_ohm_m2": 34.8, "spin_polarisation_of_current_percent": 8}, "ground_state": {"method": "r²SCAN", "program": "dft", "energy_above_hull_meV_per_atom": 14, "magnetic_order": "ferromagnetic", "kind_of_order_is_decided_in_this_method": false}, "notes_on_the_results": {"notes": ["The mean plasma frequency is 1.17 eV for the majority spin and 1.08 eV for the minority spin, which add in squares. In these sums the two spins have 0.24 and 0.37 states per eV and atom, with root-mean-square velocities of 1.87 and 1.37 × 10⁵ m/s. With one relaxation time, the current's spin polarisation is 8%, in favour of the majority spin.", "The remaining notes are on the crystal's structure and ground state.", "DFT often gives a metal weak moments that the real one lacks, so this one's may not be real."]}, "run_times": {"this_property": ["r²SCAN single point with band energies, 7 runs (28 atoms, 6×6×6 k-mesh, spin-polarised): from 31 s (bands at 16 k-points) to 2.9 min (bands at 320 k-points) on 16 vCPUs (AMD EPYC), summing to 11 min.", "BoltzTraP2, band interpolation and Boltzmann transport, 4 runs (28 atoms): from 5 s (25 bands, 29 irreducible k-points) to 7 s (24 bands, 120 irreducible k-points) on 4 vCPUs (AMD EPYC), summing to 24 s.", "Together these used 3.0 vCPU-hours."]}}